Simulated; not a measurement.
{"formula": "Mg2Pd3Au", "space_group": "Cmmm", "property": "orbital make-up of the electronic states", "method": {"name": "r²SCAN, with Löwdin's projections of the states", "program": "our DFT code", "known_error": "In our tests on 61 crystals, our DFT code and VASP agreed within 0.05 eV on a centre and 1 point on a share nine times in ten, but another choice of orbitals often changes a share by 10 to 60% of itself, and typically moves a centre by 0.1 eV, or by 0.3 for an early metal's d and 0.7 for a metal's p."}, "notes": ["Our DFT code projects the states on free atoms' orbitals, made orthogonal by Löwdin's method, and our own script averages over energy, so counts and shares are approximate.", "A shell's centre is the mean energy of the middle 80% of its filled states, over all its element's atoms, and its marks are the means around their 10% and 90% points. Its count includes its share of the bonds, so a formally empty shell has one too.", "Energies are from the Fermi level, and states are counted down to −12 eV. A shell may have gaps between its marks, so its centre is a mean and needn't be a level. Weight in a distant band can pull a mark far out, and the centre too.", "Densities of states are of both spins, and are converged to about 5%, except beside narrow peaks and in dips. Those at the Fermi level are averaged over about 0.1 eV, so beside a steep edge they take in its tail.", "These states are calculated without spin–orbit coupling, which would split Au 5d."], "caution": "Some of these results are doubtful; see the notes after them.", "structure": {"cell": {"a": 4.14, "b": 12.428, "c": 3.684}, "sites": [["Mg", "4i", 0, 0.3404, 0], ["Pd", "2c", 0.5, 0, 0.5], ["Pd", "4j", 0, 0.1713, 0.5], ["Au", "2a", 0, 0, 0]], "relaxed_in": "r²SCAN", "starting_structure": "a calculated one from the Alexandria database"}, "values": {"filled_shells": {"Pd 4d": {"electrons_per_atom": 9.6, "centre_eV": -2.65, "lower_mark_eV": -4.6, "upper_mark_eV": -1.3}, "Au 5d": {"electrons_per_atom": 9.8, "centre_eV": -4.48, "lower_mark_eV": -5.5, "upper_mark_eV": -1.9}}, "states_at_the_fermi_level_per_eV_per_atom": 0.24, "mean_states_per_eV_per_atom_in_ranges_from_the_fermi_level": {"−1.5 to 0 eV": 0.69, "−0.3 to 0 eV": 0.28, "0 to 0.3 eV": 0.24, "0 to 1.5 eV": 0.26}, "shares_at_the_fermi_level_percent": {"Pd 4d": 28, "Au 5d": 5, "the rest": 67}, "states_at_the_fermi_level_per_eV_per_atom_of_its_element": {"Pd 4d": 0.14, "Au 5d": 0.079}}, "ground_state": {"method": "r²SCAN", "program": "our DFT code", "energy_above_hull_meV_per_atom": 0, "magnetic_order": "none"}, "notes_on_the_results": {"notes": ["Within 1.5 eV of the Fermi level the density of states, per eV and atom and averaged over about 0.1 eV, is highest (1.69) at the lower end of that range. Within 1.5 eV of the Fermi level it is lowest (0.19) at +0.75 eV.", "The rest of the states lies in shells that aren't named, such as most elements' outer s, or in no orbital, as between the atoms. At the Fermi level it is so large that the named shells are a poor description. Most metals' empty p shells aren't projected on, so their neighbours' counts and shares take in part of that weight."]}, "run_times": {"this_property": ["Our DFT code, r²SCAN single point with density of states (6 atoms, 810 k-points, 5,202-point k-mesh for the density of states): 25 s on 16 vCPUs (AMD EPYC)."]}}